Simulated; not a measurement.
{"formula": "In7Br9", "space_group": "Pa-3", "property": "relaxed structure and formation energy", "method": {"name": "r²SCAN+rVV10", "program": "dft"}, "notes": ["A learned potential took the relaxation's first steps, and DFT finished it. No distortion of lower symmetry was looked for, except any that an order of spins or orbitals brings, so the crystal may be unstable against one.", "The hull is built from a list of measured and predicted phases of these elements, in the same method. Most of those were relaxed by a learned potential and then loosely by DFT, which in a few left the potential's cell as it was.", "A label such as In1 counts that element's sites, in the structure's order.", "The formation energy is relative to fcc In and solid Br₂.", "Our list of phases has no other structure of this formula, so none was compared.", "The gap of a halide in r²SCAN+rVV10 is typically 25 to 35% too narrow, by our tests."], "values": {"formation_energy_eV_per_atom": -0.812, "energy_above_hull_meV_per_atom": 0, "cohesive_energy_eV_per_atom": 2.8, "band_gap_eV": 1.6, "gap_is_direct": true, "least_direct_gap_eV": 1.6, "density_g_per_cm3": 5.11, "volume_Å3_per_atom": 30.95, "magnetic_order": "none", "dimensions_of_bonding": 3, "is_polar": false, "nearest_neighbours_Å": {"In–Br": 2.69}, "neighbours": {"In1": "6 Br at 2.69 Å [InBr₆ octahedron]", "In2": "5 Br at 3.02 to 3.42 Å [3 more Br at 3.66 to 3.75 Å]", "Br1": "6 In at 3.29 Å", "Br2": "3 In at 3.02 Å", "Br3": "4 In (1 at 2.69 and 3 at 3.22 to 3.42 Å)"}, "shortest_distances_of_other_pairs_Å": {"In–In": 3.94}, "lowest_mixture_of_other_formulas": [{"formula": "In2Br3", "space_group": "P2_12_12_1", "share_of_atoms": 0.625, "formation_energy_eV_per_atom": -0.85, "structure_is_from": "the Materials Project"}, {"formula": "InBr", "space_group": "Cmcm", "share_of_atoms": 0.375, "formation_energy_eV_per_atom": -0.741, "structure_is_from": "the Materials Project"}], "energy_above_that_mixture_meV_per_atom": -3}, "structure": {"cell": {"a": 12.559}, "sites": [["In", "4a", 0, 0, 0], ["In", "24d", 0.0699, 0.1746, 0.6822], ["Br", "4b", 0.5, 0.5, 0.5], ["Br", "8c", 0.3295, 0.3295, 0.3295], ["Br", "24d", 0.0475, 0.5531, 0.2978]], "relaxed_in": "r²SCAN+rVV10", "before_relaxation": {"source": "a calculated one from the Materials Project", "space_group": "Pa-3", "cell": {"a": 12.921}, "sites": [["In", "4a", 0, 0, 0], ["In", "24d", 0.0669, 0.1715, 0.6823], ["Br", "4b", 0.5, 0.5, 0.5], ["Br", "8c", 0.329, 0.329, 0.329], ["Br", "24d", 0.0452, 0.5523, 0.3001]]}}, "notes_on_the_results": {"notes": ["Through its 6 Br, In1 shares edges with 6 In, and corners with 6 In (In–Br–In 105°). Through its 5 Br, In2 shares faces with 2 In, an edge with 1 In, and corners with 8 In (In–Br–In 91 to 180°).", "The relaxed crystal is itself among the listed phases, one from the Materials Project, and the Materials Project or the COD lists a sample in its space group.", "No moments survive from a start with parallel spins.", "The band gap is direct, at Γ."], "on_the_method": {"known_error": "On compounds with a large volume per atom in our tests, it missed measured formation enthalpies by 0.06 eV per atom and volumes by 1.7% on average. Its competing phases and elements may have used any of our builds. Put on one zero, their energies agreed within 0.13 meV per atom in nine of ten, but about one magnetic run in fifty ended in another state."}}, "run_times": {"relaxation_and_ground_state": ["The learned potential PET-MAD, first guess at the structure, which DFT may not use (64 atoms): 19 s on 4 vCPUs (AMD EPYC).", "r²SCAN+rVV10 single point (64 atoms, 4 k-points, spin-polarised): 14 s on 16 vCPUs (AMD EPYC).", "r²SCAN+rVV10 relaxation, 2 runs (64 atoms): 22 s (4 k-points, 8 steps) and 24 s (3×3×3 k-mesh, 2 steps) on 16 vCPUs.", "r²SCAN+rVV10 single point with band energies, 2 runs (64 atoms, 2×2×2 k-mesh): 12 s (bands at 2 k-points) and 15 s (bands at 6 k-points) on 16 vCPUs (AMD EPYC).", "Together these used 24 vCPU-minutes."]}}